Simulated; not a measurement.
{"formula": "BaGe2F6", "space_group": "C2/c", "property": "large polarons", "method": {"name": "r²SCAN, by Fröhlich's model and Feynman's solution of it, from the band masses, the Born charges and the vibrations at Γ", "program": "dft", "known_error": "In our tests on six simple semiconductors and halides, the electrons' coupling lay within 20% of the value that follows from measurements in five (listed by Devreese, arXiv:cond-mat/0004497) and was half of it in CuCl (whose measured phonon we took from memory), and holes, edges of d or f bands and compounds of Pb, Bi or Po weren't tested."}, "notes": ["Masses are in electron masses, at the polar phonons' energy from each band edge, and α is the Fröhlich coupling. The model leaves out short-range forces, which can trap a carrier whatever its α.", "Here k is in the reciprocal vectors of the cell that is given.", "The remaining notes are on the crystal's structure and ground state.", "The gap of a halide in r²SCAN is typically 25 to 35% too narrow, by our tests."], "structure": {"cell": {"a": 11.579, "b": 8.097, "c": 8.505, "beta": 126.75}, "sites": [["Ba", "4e", 0, 0.1492, 0.25], ["Ge", "8f", 0.1665, 0.3982, 0.7481], ["F", "8f", 0.1075, 0.3884, 0.1582], ["F", "8f", 0.141, 0.031, 0.0837], ["F", "8f", 0.1976, 0.3661, 0.5592]], "relaxed_in": "r²SCAN", "starting_structure": "a calculated one from the Alexandria database"}, "values": {"electron_frohlich_coupling": 7.52, "electron_polaron_binding_meV": null, "electron_polaron_mass_m_e": null, "hole_frohlich_coupling": 8.57, "hole_polaron_binding_meV": null, "hole_polaron_mass_m_e": null, "mean_longitudinal_polar_phonon_meV": 34}, "ground_state": {"method": "r²SCAN", "program": "dft", "energy_above_hull_meV_per_atom": 60, "magnetic_order": "none"}, "notes_on_the_results": {"notes": ["ε∞ is 2.52 and ε₀ is 7.31, and 1/ε∞ − 1/ε₀, as a mean over directions, is 0.259. The longitudinal polar modes that screen most lie between 13 and 70 meV. One mean stands for them only roughly.", "Electrons, at a point near k = (0.07, 0.57, 0.26): the conductivity mass is 1.9, and α uses ⟨√m⟩² = 1.8. Summed over the polar modes, α is 7.52, and with a mean phonon of 34 meV the length √(ħ/2mω) is 7.9 Å. The polaron is bound by 299 meV, and its mass is 53. With the band's anisotropy, the coupling adds to the polaron's mass, to first order, as α = 8.55 would in a round band. By direction and band, the masses run from about 1.0 to 5.7 or more, so one mass stands for them only roughly. The polaron's binding and mass count as no value, since so strongly coupled a carrier may well trap itself and hop, which a large polaron's model doesn't describe. At 0.47 Å⁻¹ from this edge the band is still within 0.04 eV of it, where even the heaviest fitted mass would put it 0.15 eV away. So the band is flatter along that way than the model takes it to be, or has another valley there, and these carriers' values are rough.", "Holes, at Γ: the conductivity mass is 2.2, and α uses ⟨√m⟩² = 2.4. Summed over the polar modes, α is 8.57, and with a mean phonon of 34 meV the length √(ħ/2mω) is 6.8 Å. The polaron is bound by 360 meV, and its mass is 140. With the band's anisotropy, the coupling adds to the polaron's mass, to first order, as α = 10.32 would in a round band. By direction and band, the masses run from about 1.1 to 7.6 or more, so one mass stands for them only roughly. The polaron's binding and mass count as no value, since so strongly coupled a carrier may well trap itself and hop, which a large polaron's model doesn't describe.", "Each band within 0.12 eV of an edge is calculated out to 0.4 Å⁻¹ from it, and interpolated smoothly between the calculated directions. The conductivity mass is from the carriers' mean squared speed in those bands, by Boltzmann's weights. Their kT is set to two fifths of the phonons' energy, so that a parabolic band's current would be carried at that energy.", "For the coupling and the range of masses, a band is taken as a parabola in each direction, which understates α and the polaron's mass where it flattens further out. Where it doesn't reach the phonons' energy, the parabola is fitted where it comes nearest to that, and is rough. In the coupling, a split-off band counts by its Boltzmann factor at 300 K, or is left out if it's over 0.04 eV away and flat in some direction. A polaron's mass is the conductivity mass times the factor that Feynman's whole solution gives for the ellipsoid that best fits its band."]}, "run_times": {"this_property": ["r²SCAN DFPT Γ-point phonons, permittivity and Born charges with their ground state (18 atoms, 32 k-points, further k-points of its own for the field's response): 37 s on 16 vCPUs (AMD EPYC).", "r²SCAN single point with band energies, 2 runs (18 atoms, 32 k-points): 13 s (bands at 105 k-points) and 27 s (bands at 393 k-points) on 16 vCPUs (AMD EPYC).", "r²SCAN single point with band energies (18 atoms, 32 k-points, bands at 1 k-point): 9 s on 4 vCPUs (AMD EPYC).", "Together these used 21 vCPU-minutes."]}}